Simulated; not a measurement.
{"formula": "KSrTbWO6", "space_group": "F-43m", "property": "relaxed structure and formation energy", "method": {"name": "r²SCAN", "program": "our DFT code", "known_error": "On compounds of trivalent lanthanides with 4f in the core in our tests, it missed measured volumes by 1.5% and five formation enthalpies by 0.1 eV per atom on average. Its competing phases and elements may have used any of our builds. Put on one zero, their energies agreed within 0.13 meV per atom in nine of ten, but about one magnetic run in fifty ended in another state."}, "notes": ["A learned potential took the relaxation's first steps, and DFT finished it. No distortion of lower symmetry was looked for, except any that an order of spins or orbitals brings, so the crystal may be unstable against one.", "The values with spin–orbit coupling rest on a further run, with no atom moved. All the others leave it out. In our tests on six compounds, our DFT code and VASP differed by 0.01 eV per atom on average in the coupling's effect on the formation energy.", "The hull is built from a list of measured and predicted phases of these elements, in the same method. Most of those were relaxed by a learned potential and then loosely by DFT, which in a few left the potential's cell as it was.", "Our list of phases has no other structure of this formula, so none was compared.", "The relaxed crystal is itself among the listed phases, one from the Materials Project.", "Tb is calculated as trivalent, with its 4f electrons held in the core, so their moment and levels are left out. Its PAW file is pslibrary's, regenerated with an added f projector that was set by agreement with VASP.", "Holding 4f in the core leaves false steps in formation energy from one lanthanide to the next. In our tests against measurement, and relative to La₂O₃, the sesquioxides in plain r²SCAN are bound too weakly by 0.4 eV for each Pr, 0.25 for Nd and 0.1 for Sm, and too strongly by up to 0.1 for Tb to Er and 0.2 for Tm. Gd's and Lu's, with 4f in the valence, are 0.15 and 0.2 too weak on that scale. The steps are smaller in alloys. The energy above the hull mostly cancels these steps. A frozen 4f shell overstates the lanthanides' contraction. In our r²SCAN tests against measured cells, insulators' volumes were typically 2% too large with Pr or Nd and 1 to 2% too small with Dy to Tm, against 0.5% too large with Y, La or Lu. Tb's filled 4f level can really lie above the anions' bands, and narrow the gap greatly. Tb₂O₃'s measured optical gap is 3.8 eV (quoted by Gillen et al., arXiv:1208.0503), while in our test HSE06 gave 5.1 with Tb's 4f shell frozen.", "The gap in r²SCAN is usually too narrow, unless a real 4f level lies inside it.", "Its values with spin–orbit coupling are our DFT code's without it, plus the changes that VASP finds in r²SCAN, since our DFT code can't add it with our PAW files that hold 4f electrons in the core."], "values": {"formation_energy_eV_per_atom": -2.95, "energy_above_hull_meV_per_atom": 36, "band_gap_eV": 2.97, "gap_is_direct": false, "least_direct_gap_eV": 3.01, "density_g_per_cm3": 6.56, "volume_Å3_per_atom": 14.32, "magnetic_order_without_4f_moments": "none", "formation_energy_with_spin_orbit_eV_per_atom": -2.933, "band_gap_with_spin_orbit_eV": 2.87, "least_direct_gap_with_spin_orbit_eV": 2.87, "dimensions_of_bonding": 3, "is_polar": false, "nearest_neighbours_Å": {"W–O": 1.92, "Tb–O": 2.23, "K–O": 2.94, "Sr–O": 2.94}, "neighbours": {"K": "12 O at 2.94 Å [KO₁₂ cuboctahedron]", "Sr": "12 O at 2.94 Å [SrO₁₂ cuboctahedron]", "Tb": "6 O at 2.23 Å [TbO₆ octahedron]", "W": "6 O at 1.92 Å [WO₆ octahedron]", "O": "1 W at 1.92 Å, 1 Tb at 2.23 Å, 2 Sr at 2.94 Å and 2 K at 2.94 Å"}, "shortest_distances_of_other_pairs_Å": {"K–Tb": 3.6, "K–W": 3.6, "Sr–Tb": 3.6, "Sr–W": 3.6}, "lowest_mixture_of_other_formulas": [{"formula": "Sr2WO5", "space_group": "C2/m", "share_of_atoms": 0.4, "formation_energy_eV_per_atom": -2.97, "structure_is_from": "our own calculations"}, {"formula": "K2WO4", "space_group": "C2/m", "share_of_atoms": 0.35, "formation_energy_eV_per_atom": -2.372, "structure_is_from": "the Materials Project"}, {"formula": "Tb2O3", "space_group": "Ia-3", "share_of_atoms": 0.25, "formation_energy_eV_per_atom": -3.871, "structure_is_from": "the Materials Project"}], "energy_above_that_mixture_meV_per_atom": 36}, "structure": {"cell": {"a": 8.304}, "sites": [["K", "4a", 0, 0, 0], ["Sr", "4b", 0.5, 0.5, 0.5], ["Tb", "4c", 0.25, 0.25, 0.25], ["W", "4d", 0.75, 0.75, 0.75], ["O", "24g", 0.519, 0.25, 0.25]], "relaxed_in": "r²SCAN", "before_relaxation": {"source": "a calculated one from the Materials Project", "space_group": "F-43m", "cell": {"a": 8.406}, "sites": [["K", "4a", 0, 0, 0], ["Sr", "4b", 0.5, 0.5, 0.5], ["Tb", "4c", 0.25, 0.25, 0.25], ["W", "4d", 0.75, 0.75, 0.75], ["O", "24g", 0.5177, 0.25, 0.25]]}}, "notes_on_the_results": {"notes": ["Through its 12 O, Sr shares faces with 4 Tb and 4 W, and corners with 12 Sr. Through its 6 O, Tb shares faces with 4 Sr, and corners with 6 W. Through its 6 O, W shares faces with 4 Sr, and corners with 6 Tb. That count leaves out K.", "The formation energy is relative to bcc K, fcc Sr (ferromagnetic in r²SCAN, unlike the real metal; the moments lower that metal by about 8 meV per Sr atom), hcp Tb (taken without spin, though weak 5d moments would lower that metal by about 20 meV per atom in r²SCAN with 4f frozen), bcc W and O₂ molecules.", "No moments survive from a start with parallel spins.", "The band gap is indirect, from Γ to X. The least direct gap lies at a point near k = (0.57, 0, 0). Here k is in the reciprocal axes of the conventional cell.", "In VASP's r²SCAN, the gap with spin–orbit coupling is 2.87 eV, against 2.97 eV without it."]}, "run_times": {"relaxation_and_ground_state": ["The learned potential PET-OMat, first guess at the structure, which DFT may not use (10 atoms): 8 s on 4 vCPUs (AMD EPYC).", "Our DFT code, r²SCAN single point, 2 runs (10 atoms): 5 s (4×4×4 k-mesh, spin-polarised) and 6 s (7×7×7 k-mesh) on 4 vCPUs.", "Our DFT code, r²SCAN relaxation (10 atoms, 4×4×4 k-mesh, 5 steps): 25 s on 4 vCPUs (Intel Xeon Platinum 8275CL).", "Our DFT code, r²SCAN single point with band energies, 2 runs (10 atoms, 4×4×4 k-mesh): 10 s (bands at 33 k-points) and 10 s (bands at 17 k-points) on 4 vCPUs (Intel Xeon)."]}}